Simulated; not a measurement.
{"formula": "C11H13CrNO5S", "space_group": "P-1", "property": "relaxed structure and formation energy", "method": {"name": "r²SCAN+rVV10", "program": "dft", "known_error": "On molecular and organic crystals with hydrogen in our tests, none with a Hubbard U, it put 14 formation energies 0.1 eV per atom below their measured enthalpies, and made volumes 5% too small, on average. Its competing phases and elements may have used any of our builds. Put on one zero, their energies agreed within 0.13 meV per atom in nine of ten, but about one magnetic run in fifty ended in another state."}, "notes": ["The hull is built from a list of measured and predicted phases of these elements, in the same method. Most of those were relaxed by a learned potential and then loosely by DFT, which in a few left the potential's cell as it was.", "In our tests the cohesive energies of 22 transition metals missed by 0.4 eV per atom on average, and a compound carries its elements' errors in proportion.", "The formation energy leaves out zero-point energy, which matters with so much hydrogen, and in our tests those of compounds rich in N–H bonds lay 0.06 to 0.19 eV per atom below their measured enthalpies.", "The cohesive energy is relative to free atoms, and not to free molecules.", "An organic compound can lie far above the hull and still keep, since its bonds change only over high barriers.", "The groups are judged by their atoms' distances, and leave out bonds to metals.", "A label such as H1 counts that element's sites, in the structure's order.", "Our list of phases has no other structure of this formula, so none was compared.", "In a crystal of molecules, the gap in r²SCAN+rVV10 was typically 35 to 45% narrower than by G₀W₀ in our tests."], "values": {"formation_energy_eV_per_atom": -0.308, "energy_above_hull_meV_per_atom": 327, "cohesive_energy_eV_per_atom": 4.72, "band_gap_eV": 2.29, "gap_is_direct": true, "least_direct_gap_eV": 2.29, "density_g_per_cm3": 1.67, "volume_Å3_per_atom": 10.06, "magnetic_order": "none", "covalent_groups_of_non_metals_per_formula_unit": {"C7H13NOS": 1, "CO": 4}, "dimensions_of_bonding": 0, "is_polar": false, "nearest_neighbours_Å": {"N–H": 1.01, "H–C": 1.09, "C–O": 1.15, "N–C": 1.33, "C–C": 1.4, "C–S": 1.77, "Cr–C": 1.81}, "neighbours": {"N": "1 H at 1.01 Å and 2 C at 1.33 and 1.45 Å (C–N–C 125°)", "H1, H2, H3, H4, H5, H6, H8, H9, H10, H11, H12 and H13": "1 C at 1.09 Å", "H7": "1 N at 1.01 Å, facing 1 O at 2.00 Å (N–H···O 129°)", "Cr": "5 C at 1.81 to 2.04 Å and 1 S at 2.47 Å [CrC₅S octahedron, uneven bonds, angles 67 to 107°]", "C1": "3 H at 1.09 Å and 1 N at 1.45 Å", "C2": "3 H at 1.09 Å and 1 S at 1.81 Å", "C3, C4, C8 and C11": "1 O at 1.15 to 1.17 Å and 1 Cr at 1.81 to 1.88 Å (O–C–Cr 173 to 176°)", "C5": "1 N at 1.33 Å and 2 C at 1.40 and 1.49 Å", "C6": "3 H at 1.09 Å and 1 C at 1.49 Å", "C7": "3 H at 1.09 Å and 1 O at 1.44 Å", "C9": "1 O at 1.33 Å, 1 C at 1.40 Å (O–C–C 116°) and 1 Cr at 2.04 Å", "C10": "2 C at 1.40 Å (131° apart) and 1 S at 1.77 Å", "O1, O2, O3 and O5": "1 C at 1.15 to 1.17 Å", "O4": "2 C at 1.33 and 1.44 Å (117° apart)", "S": "2 C at 1.77 and 1.81 Å (103° apart) and 1 Cr at 2.47 Å"}, "lowest_mixture_of_other_formulas": [{"formula": "C", "share_of_atoms": 0.328}, {"formula": "Cr(OH)3", "space_group": "R-3", "share_of_atoms": 0.219, "formation_energy_eV_per_atom": -1.597, "structure_is_by_analogy": true}, {"formula": "H2O", "space_group": "R-3", "share_of_atoms": 0.188, "formation_energy_eV_per_atom": -1.067, "structure_is_from": "the Materials Project"}, {"formula": "(NH4)2S", "space_group": "Fm-3m", "share_of_atoms": 0.129, "formation_energy_eV_per_atom": -0.377, "structure_is_from": "OQMD"}, {"formula": "CH4", "space_group": "I-43m", "share_of_atoms": 0.078, "formation_energy_eV_per_atom": -0.258, "structure_is_from": "the Materials Project"}, {"formula": "(NH4)2S5", "space_group": "P2_1/c", "share_of_atoms": 0.059, "formation_energy_eV_per_atom": -0.3, "structure_is_from": "the Materials Project"}], "energy_above_that_mixture_meV_per_atom": 327}, "structure": {"cell": {"a": 6.687, "b": 8.577, "c": 11.922, "alpha": 71.79, "beta": 86.13, "gamma": 82.76}, "sites": [["N", "2i", 0.1728, 0.3311, 0.3301], ["H", "2i", 0.0321, 0.5552, 0.5749], ["H", "2i", 0.0643, 0.4787, 0.7289], ["H", "2i", 0.073, 0.8012, 0.9074], ["H", "2i", 0.1382, 0.5769, 0.3338], ["H", "2i", 0.1514, 0.8335, 0.7568], ["H", "2i", 0.1522, 0.5477, 0.1181], ["H", "2i", 0.1741, 0.2274, 0.4002], ["H", "2i", 0.2129, 0.6364, 0.8649], ["H", "2i", 0.2041, 0.8451, 0.5676], ["H", "2i", 0.2717, 0.7499, 0.4545], ["H", "2i", 0.3615, 0.4479, 0.0579], ["H", "2i", 0.3984, 0.5611, 0.1548], ["H", "2i", 0.4636, 0.7983, 0.5306], ["Cr", "2i", 0.4282, 0.1342, 0.7704], ["C", "2i", 0.0473, 0.4773, 0.3398], ["C", "2i", 0.1912, 0.77, 0.8481], ["C", "2i", 0.2159, 0.1506, 0.6731], ["C", "2i", 0.2764, 0.2165, 0.8795], ["C", "2i", 0.2951, 0.3261, 0.2382], ["C", "2i", 0.3013, 0.479, 0.1362], ["C", "2i", 0.3122, 0.8362, 0.4969], ["C", "2i", 0.3236, 0.876, 0.1603], ["C", "2i", 0.4114, 0.0173, 0.3134], ["C", "2i", 0.4126, 0.1792, 0.2369], ["C", "2i", 0.4585, 0.3439, 0.6814], ["O", "2i", 0.0948, 0.1695, 0.6032], ["O", "2i", 0.1659, 0.8796, 0.1254], ["O", "2i", 0.1836, 0.2779, 0.9435], ["O", "2i", 0.3036, -0.0004, 0.4137], ["O", "2i", 0.4685, 0.483, 0.6293], ["S", "2i", 0.4196, 0.8384, 0.8813]], "relaxed_in": "r²SCAN+rVV10", "before_relaxation": {"source": "a measured one from the Crystallography Open Database", "space_group": "P-1", "cell": {"a": 6.805, "b": 8.741, "c": 12.115, "alpha": 71.56, "beta": 85.91, "gamma": 81.97}, "sites": [["N", "2i", 0.1797, 0.3252, 0.3312], ["H", "2i", 0.0233, 0.5598, 0.5834], ["H", "2i", 0.0324, 0.4844, 0.722], ["H", "2i", 0.089, 0.801, 0.899], ["H", "2i", 0.1411, 0.5507, 0.3457], ["H", "2i", 0.1652, 0.8293, 0.7668], ["H", "2i", 0.1682, 0.5291, 0.1244], ["H", "2i", 0.1753, 0.2338, 0.3886], ["H", "2i", 0.2202, 0.6567, 0.8627], ["H", "2i", 0.2209, 0.8413, 0.5609], ["H", "2i", 0.2745, 0.7647, 0.4571], ["H", "2i", 0.3572, 0.4442, 0.0699], ["H", "2i", 0.3873, 0.5433, 0.1569], ["H", "2i", 0.4481, 0.8017, 0.5239], ["Cr", "2i", 0.4267, 0.1327, 0.7705], ["C", "2i", 0.0561, 0.4698, 0.3439], ["C", "2i", 0.1985, 0.7745, 0.8484], ["C", "2i", 0.2122, 0.1524, 0.6758], ["C", "2i", 0.2733, 0.2178, 0.8779], ["C", "2i", 0.2979, 0.3207, 0.2402], ["C", "2i", 0.3031, 0.4724, 0.1391], ["C", "2i", 0.3131, 0.8391, 0.4953], ["C", "2i", 0.3289, 0.876, 0.1585], ["C", "2i", 0.4138, 0.0153, 0.3134], ["C", "2i", 0.4136, 0.1753, 0.2381], ["C", "2i", 0.4555, 0.3409, 0.6821], ["O", "2i", 0.0906, 0.1737, 0.609], ["O", "2i", 0.1775, 0.8774, 0.1227], ["O", "2i", 0.1808, 0.2796, 0.9391], ["O", "2i", 0.3067, 0.0007, 0.4127], ["O", "2i", 0.4654, 0.4774, 0.6307], ["S", "2i", 0.423, 0.8421, 0.8795]]}}, "measured": ["Measured at 100 K: a = 6.805 Å, b = 8.741 Å, c = 12.115 Å, α = 71.56°, β = 85.91° and γ = 81.97° (Stander et al., Dalton transactions, 2007; COD 7005032). The relaxed volume is 4.8% smaller. In the measured cell, the relaxed fractional coordinates put every atom but H within 0.09 Å of its measured place, and every H within 0.24 Å. A measured place of H is often rough, above all where it was found with X-rays, which hardly see H and put it too near the atom that it is bonded to."], "notes_on_the_results": {"notes": ["DFT reaches this structure both by itself and after a learned potential has taken the relaxation's first steps. No distortion of lower symmetry was looked for, except any that an order of spins or orbitals brings, so the crystal may be unstable against one.", "The strongest bonds, judged by their lengths, form separate CrC₁₁O₅NH₁₃S groups, and the shortest contact between those is H–H at 2.23 Å. Between atoms other than H it is O–O at 3.01 Å.", "The formation energy is relative to N₂ molecules, H₂ molecules, antiferromagnetic bcc Cr, graphite, O₂ molecules and orthorhombic S₈.", "No moments survive from a start with parallel spins.", "The band gap is direct, at the zone-boundary point k = (0.5, 0.5, 0.5). Here k is in the reciprocal axes of the conventional cell."]}, "run_times": {"relaxation_and_ground_state": ["The learned potential PET-OMat, first guess at the structure, which DFT may not use (64 atoms): 44 s on 4 vCPUs (AMD EPYC).", "r²SCAN+rVV10 single point, 2 runs (64 atoms, spin-polarised): 22 s (18 k-points) and 33 s (12 k-points) on 16 vCPUs (Intel Xeon).", "r²SCAN+rVV10 relaxation, 5 runs (64 atoms): from 8 s (18 k-points, 2 steps) to 75 s (12 k-points, 10 steps) on 16 vCPUs, summing to 3.1 min.", "r²SCAN+rVV10 single point with band energies, 2 runs (64 atoms, 18 k-points): 16 s (bands at 24 k-points) and 54 s (bands at 96 k-points) on 16 vCPUs.", "Together these used 85 vCPU-minutes."]}}